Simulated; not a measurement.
{"formula": "Ni2HfAl", "space_group": "Fm-3m", "property": "relaxed structure and ground state", "method": {"name": "AM05", "program": "VASP 6.6.1", "in_general": "The crystal is relaxed with density functional theory in VASP, a plane-wave PAW code, using AM05, a GGA functional, with spin. DFT starts from a learned potential's guess (PET-MAD or PET-OMat) where that lies near the starting structure, and from the starting structure too where the guess goes far. A few collinear magnetic orders are tried wherever a moment survives, and the relaxation keeps the starting symmetry unless such an order lowers it. All this is at 0 K, for perfectly ordered crystals, without zero-point energy, spin–orbit coupling, a Hubbard U or long-range dispersion forces. VASP gives the energies, forces and stresses, and our own optimiser moves the atoms and the cell, with the stress corrected for the finite cutoff."}, "structure": {"cell": {"a": 6.018}, "sites": [["Ni", "8c", 0.25, 0.25, 0.25], ["Hf", "4a", 0, 0, 0], ["Al", "4b", 0.5, 0.5, 0.5]], "relaxed_in": "AM05", "starting_structure": "a calculated one from the Materials Project", "before_relaxation": {"space_group": "Fm-3m", "cell": {"a": 6.03}, "sites": [["Ni", "8c", 0.25, 0.25, 0.25], ["Hf", "4a", 0, 0, 0], ["Al", "4b", 0.5, 0.5, 0.5]]}}, "values": {"volume_Å3_per_atom": 13.62, "density_g_per_cm3": 9.84, "formation_energy_eV_per_atom": -0.645, "band_gap_eV": 0.0, "magnetic_order": "none"}, "notes_on_the_results": {"notes": ["Relaxed Ni₂HfAl: space group Fm-3m, 4 atoms in the primitive cell, 13.62 Å³ per atom, 9.84 g/cm³", "Neighbours: Ni has 4 Hf at 2.61 Å, 4 Al at 2.61 Å and 6 Ni at 3.01 Å. Hf has 8 Ni at 2.61 Å and 6 Al at 3.01 Å. Al has 8 Ni at 2.61 Å and 6 Hf at 3.01 Å.", "Formation energy: −0.645 eV per atom, from ferromagnetic fcc Ni (space group Fm-3m), hcp Hf (space group P6_3/mmc) and fcc Al (space group Fm-3m).", "Magnetism: no moments. No lower state came from starting with parallel spins.", "Band gap (AM05): none, so it is a metal. The density of states at the Fermi level, averaged over about 0.1 eV, is 0.69 per eV per atom."]}, "run_times": {"this_calculation": ["VASP, AM05 single point, 3 runs (4 atoms, light settings): from 16 s (432 k-points, spin-polarised) to 22 s (5×5×5 k-mesh, spin-polarised) on 16 vCPUs, summing to 58 s.", "The learned potential PET-OMat, finite-difference Hessian to precondition DFT's relaxation, 2 runs (4 atoms): 9 to 17 s each on 4 vCPUs.", "VASP, AM05 relaxation, 2 runs (4 atoms, 3 steps): 42 s (7×7×7 k-mesh) and 50 s (2,000 k-points) on 16 vCPUs (Intel Xeon).", "VASP, AM05 single point with band energies (4 atoms, 9×9×9 k-mesh, bands at 83 k-points): 37 s on 16 vCPUs (Intel Xeon).", "Together these used 52 vCPU-minutes."]}}